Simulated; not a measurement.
{"formula": "CuVS3", "space_group": "Pnma", "property": "relaxed structure and formation energy", "method": {"name": "r²SCAN", "program": "dft", "known_error": "On compounds other than oxides and halides in our tests, it missed measured formation enthalpies by 0.06 eV per atom and volumes by 1.6% on average. Its competing phases and elements may have used any of our builds. Put on one zero, their energies agreed within 0.13 meV per atom in nine of ten, but about one magnetic run in fifty ended in another state."}, "notes": ["A learned potential took the relaxation's first steps, and DFT finished it. No distortion of lower symmetry was looked for, except any that an order of spins or orbitals brings, so the crystal may be unstable against one.", "The hull is built from a list of measured and predicted phases of these elements, in the same method. Most of those were relaxed by a learned potential and then loosely by DFT, which in a few left the potential's cell as it was.", "In our tests the cohesive energies of 22 transition metals missed by 0.4 eV per atom on average, and a compound carries its elements' errors in proportion.", "A label such as S1 counts that element's sites, in the structure's order.", "The formation energy is relative to fcc Cu, bcc V and orthorhombic S₈.", "Our list of phases has no other structure of this formula, so none was compared.", "r²SCAN puts Cu's and Ag's filled d levels too high, so such a compound's gap is typically 0.6 to 1.1 eV too narrow, and can close."], "caution": "Some of these results are doubtful; see the notes after them.", "values": {"formation_energy_eV_per_atom": -0.726, "energy_above_hull_meV_per_atom": 81, "cohesive_energy_eV_per_atom": 4.21, "band_gap_eV": 0.15, "gap_is_direct": false, "least_direct_gap_eV": 0.19, "density_g_per_cm3": 3.88, "volume_Å3_per_atom": 18.04, "magnetic_order": "none", "dimensions_of_bonding": 3, "is_polar": false, "nearest_neighbours_Å": {"V–S": 2.17, "Cu–S": 2.23}, "neighbours": {"Cu": "4 S (1 at 2.23, 1 at 2.24 and 2 at 2.25 Å) and 2 V at 2.72 Å [CuS₄ tetrahedron, angles 96 to 118°]", "V": "6 S at 2.17 to 2.61 Å and 2 Cu at 2.72 Å [VS₆ octahedron, uneven bonds, angles 76 to 105°]", "S1": "1 Cu at 2.23 Å and 2 V at 2.32 Å", "S2": "1 Cu at 2.24 Å and 3 V (2 at 2.44 and 1 at 2.61 Å)", "S3": "1 V at 2.17 Å and 2 Cu at 2.25 Å"}, "shortest_distances_of_other_pairs_Å": {"Cu–Cu": 3.36, "V–V": 3.36}, "lowest_mixture_of_other_formulas": [{"formula": "Cu3VS4", "space_group": "P-43m", "share_of_atoms": 0.533, "formation_energy_eV_per_atom": -0.718, "structure_is_from": "the Materials Project"}, {"formula": "VS4", "space_group": "C2/c", "share_of_atoms": 0.25, "formation_energy_eV_per_atom": -0.657, "structure_is_from": "the Materials Project"}, {"formula": "V5S8", "space_group": "C2/m", "share_of_atoms": 0.217, "formation_energy_eV_per_atom": -1.2, "structure_is_from": "the Materials Project"}], "energy_above_that_mixture_meV_per_atom": 81}, "structure": {"cell": {"a": 9.354, "b": 3.356, "c": 11.495}, "sites": [["Cu", "4c", 0.233, 0.25, 0.2143], ["V", "4c", 0.392, 0.25, 0.8704], ["S", "4c", 0.2736, 0.25, 0.4051], ["S", "4c", 0.4234, 0.25, 0.0957], ["S", "4c", 0.4229, 0.25, 0.6832]], "relaxed_in": "r²SCAN", "before_relaxation": {"source": "a calculated one from the Alexandria database", "space_group": "Pnma", "cell": {"a": 9.409, "b": 3.343, "c": 11.55}, "sites": [["Cu", "4c", 0.2328, 0.25, 0.2143], ["V", "4c", 0.3918, 0.25, 0.8715], ["S", "4c", 0.2753, 0.25, 0.4059], ["S", "4c", 0.4229, 0.25, 0.0943], ["S", "4c", 0.4257, 0.25, 0.6837]]}}, "notes_on_the_results": {"notes": ["With a gap as narrow as this crystal's, r²SCAN can put the wrong valley lowest, as it does in Ge.", "Through its 4 S, Cu shares edges with 2 V, and corners with 2 Cu (Cu–S–Cu 96°) and 3 V. Through its 6 S, V shares edges with 2 Cu and 4 V, and corners with 3 Cu.", "The relaxed crystal is itself among the listed phases, one built by analogy with a form of CuTaS₃.", "No lower state came from starting with parallel or opposed spins.", "The band gap is indirect, from a point near k = (0, 0.11, 0) to a point near k = (0, 0, 0.33). At their nearest, the two edges' k-points lie 0.28 Å⁻¹ apart. The least direct gap lies at a point near k = (0, 0, 0.33). Here k is in the reciprocal axes of the conventional cell."]}, "run_times": {"relaxation_and_ground_state": ["The learned potential PET-OMat, first guess at the structure, which DFT may not use (20 atoms): 9 s on 4 vCPUs (AMD EPYC).", "r²SCAN single point, 6 runs (20 atoms): from 11 s (40 k-points, light settings) to 26 s (128 k-points) on 4 vCPUs (AMD EPYC), summing to 2.0 min.", "r²SCAN single point (20 atoms, 40 k-points, spin-polarised, light settings): 11 s on 16 vCPUs (AMD EPYC).", "r²SCAN relaxation (20 atoms, 108 k-points, 6 steps): 19 s on 16 vCPUs (AMD EPYC).", "r²SCAN single point with band energies, 2 runs (20 atoms, 72 k-points): 9 s (bands at 16 k-points) and 18 s (bands at 86 k-points) on 16 vCPUs (AMD EPYC).", "r²SCAN single point with band energies (20 atoms, 72 k-points, bands at 8 k-points): 16 s on 4 vCPUs (AMD EPYC).", "Together these used 25 vCPU-minutes."]}}